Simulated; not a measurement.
{"formula": "LaGeF7", "space_group": "P2_1/c", "property": "relaxed structure and formation energy", "method": {"name": "r²SCAN", "program": "dft", "known_error": "On oxides and halides in our tests, it missed measured formation enthalpies by 0.07 eV per atom and volumes by 1% on average. Its competing phases and elements may have used any of our builds. Put on one zero, their energies agreed within 0.13 meV per atom in nine of ten, but about one magnetic run in fifty ended in another state."}, "notes": ["A learned potential took the relaxation's first steps, and DFT finished it. No distortion of lower symmetry was looked for, except any that an order of spins or orbitals brings, so the crystal may be unstable against one.", "The hull is built from a list of measured and predicted phases of these elements, in the same method. Most of those were relaxed by a learned potential and then loosely by DFT, which in a few left the potential's cell as it was.", "A label such as F1 counts that element's sites, in the structure's order.", "The formation energy is relative to double hcp La, diamond Ge and F₂ molecules.", "Our list of phases has no other structure of this formula, so none was compared.", "The gap of a halide in r²SCAN is typically 25 to 35% too narrow, by our tests."], "values": {"formation_energy_eV_per_atom": -3.491, "energy_above_hull_meV_per_atom": 0, "cohesive_energy_eV_per_atom": 5.04, "band_gap_eV": 7.24, "gap_is_direct": true, "least_direct_gap_eV": 7.24, "density_g_per_cm3": 4.32, "volume_Å3_per_atom": 14.7, "magnetic_order": "none", "dimensions_of_bonding": 3, "is_polar": false, "nearest_neighbours_Å": {"Ge–F": 1.8, "La–F": 2.31}, "neighbours": {"La": "8 F at 2.31 to 2.51 Å", "Ge": "6 F (5 at 1.80 and 1 at 1.81 Å) [GeF₆ octahedron]", "F1": "2 La at 2.31 and 2.34 Å (135° apart)", "F2, F3, F4, F5, F6 and F7": "1 Ge at 1.80 to 1.81 Å and 1 La at 2.42 to 2.51 Å"}, "lowest_mixture_of_other_formulas": [{"formula": "GeF4", "space_group": "Cmce", "share_of_atoms": 0.556, "formation_energy_eV_per_atom": -2.532, "structure_is_from": "our own calculations"}, {"formula": "LaF3", "space_group": "P-3c1", "share_of_atoms": 0.444, "formation_energy_eV_per_atom": -4.508, "structure_is_from": "the Materials Project"}], "energy_above_that_mixture_meV_per_atom": -81}, "structure": {"cell": {"a": 9.117, "b": 5.436, "c": 12.211, "beta": 118.99}, "sites": [["La", "4e", 0.1902, 0.2388, 0.2618], ["Ge", "4e", 0.2772, 0.7438, 0.042], ["F", "4e", 0.0409, 0.63, 0.7234], ["F", "4e", 0.0519, 0.736, 0.9538], ["F", "4e", 0.2676, 0.5588, 0.1612], ["F", "4e", 0.2709, 0.0153, 0.1236], ["F", "4e", 0.2862, 0.0318, 0.4632], ["F", "4e", 0.289, 0.5699, 0.4249], ["F", "4e", 0.498, 0.2389, 0.3676]], "relaxed_in": "r²SCAN", "before_relaxation": {"source": "a guess, made by putting other elements into another crystal's structure, and relaxing or resizing it with learned potentials", "space_group": "P2_1/c", "cell": {"a": 9.075, "b": 5.507, "c": 12.104, "beta": 118.64}, "sites": [["La", "4e", 0.19, 0.2384, 0.262], ["Ge", "4e", 0.2774, 0.7448, 0.0423], ["F", "4e", 0.0401, 0.6264, 0.7225], ["F", "4e", 0.0518, 0.7342, 0.9542], ["F", "4e", 0.268, 0.5638, 0.1631], ["F", "4e", 0.2695, 0.015, 0.1228], ["F", "4e", 0.2884, 0.0281, 0.4641], ["F", "4e", 0.2889, 0.5711, 0.424], ["F", "4e", 0.4977, 0.2427, 0.3672]]}}, "notes_on_the_results": {"notes": ["Through its 8 F, La shares corners with 2 La and 6 Ge. Through its 6 F, Ge shares corners with 6 La.", "The GeF₄ in the mixture lies 4 meV per atom below a measured form, which is in space group I-43m (COD 1530188).", "The relaxed crystal is itself among the listed phases, one built by analogy with a form of LaSnF₇.", "No moments survive from a start with parallel spins.", "The band gap is direct, at Γ. The conduction bands are as low at a point near k = (0, 0.3, 0), to within 0.01 eV. Here k is in the reciprocal axes of the conventional cell."]}, "run_times": {"relaxation_and_ground_state": ["The learned potential PET-MAD, first guess at the structure, which DFT may not use (36 atoms): 19 s on 4 vCPUs (AMD EPYC).", "r²SCAN single point, 2 runs (36 atoms): 13 s (24 k-points, spin-polarised) and 13 s (72 k-points) on 16 vCPUs (AMD EPYC).", "r²SCAN relaxation (36 atoms, 24 k-points, 5 steps): 15 s on 16 vCPUs (AMD EPYC).", "r²SCAN single point with band energies, 2 runs (36 atoms, 24 k-points): 11 s (bands at 14 k-points) and 21 s (bands at 61 k-points) on 16 vCPUs (AMD EPYC).", "Together these used 21 vCPU-minutes."]}}